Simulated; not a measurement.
{"formula": "Ni2TaSn", "space_group": "P6_3/mmc", "property": "orbital make-up of the electronic states", "method": {"name": "r²SCAN, with Löwdin's projections of the states", "program": "our DFT code", "known_error": "In our tests on 61 crystals, our DFT code and VASP agreed within 0.05 eV on a centre and 1 point on a share nine times in ten, but another choice of orbitals often changes a share by 10 to 60% of itself, and typically moves a centre by 0.1 eV, or by 0.3 for an early metal's d and 0.7 for a metal's p."}, "notes": ["Our DFT code projects the states on free atoms' orbitals, made orthogonal by Löwdin's method, and our own script averages over energy, so counts and shares are approximate.", "A shell's centre is the mean energy of the middle 80% of its filled states, over all its element's atoms, and its marks are the means around their 10% and 90% points. Its count includes its share of the bonds, so a formally empty shell has one too.", "Energies are from the Fermi level, and states are counted down to −12 eV, or −17 for Ta 5d, Sn 5s and Sn 5p. A shell may have gaps between its marks, so its centre is a mean and needn't be a level. Weight in a distant band can pull a mark far out, and the centre too.", "Densities of states are of both spins, and are converged to about 5%, except beside narrow peaks and in dips. Those at the Fermi level are averaged over about 0.1 eV, so beside a steep edge they take in its tail.", "The rest of the states lies in shells that aren't named, such as most elements' outer s, or in no orbital, as between the atoms. Most metals' empty p shells aren't projected on, so their neighbours' counts and shares take in part of that weight.", "These states are calculated without spin–orbit coupling, which would split Sn 5p and Ta 5d."], "structure": {"cell": {"a": 4.177, "c": 7.798}, "sites": [["Ni", "4f", "1/3", "2/3", 0.5947], ["Ta", "2c", "1/3", "2/3", 0.25], ["Sn", "2a", 0, 0, 0]], "relaxed_in": "r²SCAN", "starting_structure": "a calculated one from the Alexandria database"}, "values": {"filled_shells": {"Ni 3d": {"electrons_per_atom": 8.9, "centre_eV": -2.39, "lower_mark_eV": -3.9, "upper_mark_eV": -1.0}, "Ta 5d": {"electrons_per_atom": 4.1, "centre_eV": -2.84, "lower_mark_eV": -5.9, "upper_mark_eV": -0.6}, "Sn 5s": {"electrons_per_atom": 1.3, "centre_eV": -8.91, "lower_mark_eV": -10.5, "upper_mark_eV": -4.4}, "Sn 5p": {"electrons_per_atom": 3.1, "centre_eV": -4.12, "lower_mark_eV": -6.7, "upper_mark_eV": -1.0}}, "states_at_the_fermi_level_per_eV_per_atom": 0.6, "mean_states_per_eV_per_atom_in_ranges_from_the_fermi_level": {"−1.5 to 0 eV": 0.84, "−0.3 to 0 eV": 0.71, "0 to 0.3 eV": 0.44, "0 to 1.5 eV": 0.57}, "shares_at_the_fermi_level_percent": {"Ni 3d": 49, "Ta 5d": 35, "Sn 5p": 12, "Sn 5s": 1, "the rest": 3}, "states_at_the_fermi_level_per_eV_per_atom_of_its_element": {"Ni 3d": 0.59, "Ta 5d": 0.84, "Sn 5s": 0.016, "Sn 5p": 0.28}}, "ground_state": {"method": "r²SCAN", "program": "our DFT code", "energy_above_hull_meV_per_atom": 56, "magnetic_order": "none"}, "notes_on_the_results": {"notes": ["Within 1.5 eV of the Fermi level the density of states, per eV and atom and averaged over about 0.1 eV, is highest (2.10) at the lower end of that range. Within 1.5 eV of the Fermi level it is lowest (0.18) at +0.75 eV."]}, "run_times": {"this_property": ["Our DFT code, r²SCAN single point with density of states (8 atoms, 500 k-points, 2,916-point k-mesh for the density of states): 35 s on 4 vCPUs (AMD EPYC)."]}}